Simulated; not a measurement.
{"material": "amorphous P₀.₈Si₀.₂O₂.₀₆N₀.₂₃ on GaN", "family": "amorphous insulators on GaN and silicon carbide", "design": {"channel": "GaN", "host": "P", "guest": "Si", "share": 0.2, "nitrogen": 0.1}, "what": "one periodic stack of amorphous P₀.₈Si₀.₂O₂.₀₆N₀.₂₃ and GaN(0001), with two interfaces", "formula": "Ga120H18N129O82P29Si7", "method": "Quenched from the melt with the learned potential PET-MAD, and partly relaxed in r²SCAN with the channel's inner planes held. The barriers use this stack's line-up, HSE06 edges for the channel, and dielectric-dependent PBE0 edges for the vibrating glass. The channel is two mirrored halves, whose backs are capped with hydrogen and face each other across a gap.", "check_against_measurements": {"summary": "Barriers for holes were compared with 18 photoemission values from three groups, mostly of simple oxides on GaN. A change of insulator within one group's values was 0.63 eV off, against 1.03 eV for predicting no change, but among the metal oxides alone it was hardly better than predicting no change. Barriers for electrons failed the same check (1.6 eV off, no better than no change), and oxynitrides, the interface's own dipole and the other properties are unchecked.", "properties": {"barrier for holes": {"bar": "missed, with an error in a change of 0.63 eV, where 0.5 was allowed and predicting no change gives 1.03", "least_change_taken_as_resolved": "0.65 eV"}}, "failed": {"barrier for electrons": "an error in a change of 1.63 eV, against a bar of 0.50 and 1.60 for predicting no change"}}, "known_limit": "Against 12 measured cases on GaN and SiC, ten of this method's conduction edges were within about 0.8 eV, as often high as low. MgO's was about 3 eV too low, and that of an oxide of Al and Ti 1.5 eV too high. So a change in the barrier for electrons between insulators was no better than predicting none.", "caveats": ["By our own rule, a cell is partly crystallised if its cations' strongest Bragg peak is over half a perfect crystal's. Glassy ones have 0.15 to 0.4 of it, and some lie between.", "The hybrid's gaps of these glasses can miss those of real films by about 2 eV either way. Silica's is 9.9 eV against a measured 8.9 (Afanas'ev and Stesmans, 2000), and MgO's barriers on GaN are 2.3 eV for holes and 0.1 for electrons, against a measured 1.2 and 2.8 (Supardan and colleagues, 2019)."], "quench_ps": 14.1, "partly_crystallised": false, "strongest_bragg_peak_of_the_cations": 0.217, "barriers_ev": {"electrons": null, "holes": null}, "r2scan_gap_at_one_k_point_ev": 0.006, "largest_force_left_ev_angstrom": 0.064, "structure_from_learned_potential": {"lattice_angstrom": [[9.567, 5.524, 0.0], [-9.567, 5.524, 0.0], [0.0, 0.0, 49.405]], "sites_fractional": [["Ga", 0.0015, 0.4997, 0.5727], ["Ga", 0.1684, 0.832, 0.5671], ["Ga", 0.0026, 0.0024, 0.5666], ["Ga", 0.1639, 0.333, 0.5676], ["Ga", 0.3299, 0.6634, 0.569], ["Ga", 0.33, 0.1636, 0.5672], ["Ga", 0.4917, 0.4947, 0.5686], ["Ga", 0.6655, 0.8318, 0.5684], ["Ga", 0.5001, 0.9999, 0.5648], ["Ga", 0.6667, 0.3306, 0.5672], ["Ga", 0.8386, 0.6697, 0.5675], ["Ga", 0.8338, 0.169, 0.5683], ["N", 0.1642, 0.6635, 0.5553], ["N", 0.3329, 0.0002, 0.5537], ["N", 0.1677, 0.1683, 0.5539], ["N", 0.3283, 0.4982, 0.5537], ["N", 0.4987, 0.83, 0.555], ["N", 0.4986, 0.331, 0.5557], ["N", 0.6653, 0.6626, 0.5558], ["N", 0.8334, 0.0003, 0.5557], ["N", 0.6685, 0.1671, 0.5529], ["N", 0.8345, 0.4995, 0.5563], ["N", 0.004, 0.8363, 0.5538], ["N", 0.9968, 0.3351, 0.5551], ["Ga", 0.1659, 0.665, 0.5161], ["Ga", 0.3329, 0.0, 0.5148], ["Ga", 0.167, 0.1675, 0.5151], ["Ga", 0.3322, 0.4997, 0.5153], ["Ga", 0.4994, 0.8318, 0.5156], ["Ga", 0.4999, 0.3332, 0.5158], ["Ga", 0.6663, 0.6657, 0.516], ["Ga", 0.8331, 0.0006, 0.5158], ["Ga", 0.6677, 0.1672, 0.5146], ["Ga", 0.8348, 0.4998, 0.5164], ["Ga", 0.001, 0.8337, 0.515], ["Ga", 0.9994, 0.3343, 0.5161], ["N", 0.0, 0.5, 0.5024], ["N", 0.1667, 0.8333, 0.5024], ["N", 0.0, 0.0, 0.5024], ["N", 0.1667, 0.3333, 0.5024], ["N", 0.3333, 0.6667, 0.5024], ["N", 0.3333, 0.1667, 0.5024], ["N", 0.5, 0.5, 0.5024], ["N", 0.6667, 0.8333, 0.5024], ["N", 0.5, 0.0, 0.5024], ["N", 0.6667, 0.3333, 0.5024], ["N", 0.8333, 0.6667, 0.5024], ["N", 0.8333, 0.1667, 0.5024], ["Ga", 0.0, 0.5, 0.4628], ["Ga", 0.1667, 0.8333, 0.4628], ["Ga", 0.0, 0.0, 0.4628], ["Ga", 0.1667, 0.3333, 0.4628], ["Ga", 0.3333, 0.6667, 0.4628], ["Ga", 0.3333, 0.1667, 0.4628], ["Ga", 0.5, 0.5, 0.4628], ["Ga", 0.6667, 0.8333, 0.4628], ["Ga", 0.5, 0.0, 0.4628], ["Ga", 0.6667, 0.3333, 0.4628], ["Ga", 0.8333, 0.6667, 0.4628], ["Ga", 0.8333, 0.1667, 0.4628], ["N", 0.1667, 0.6667, 0.4498], ["N", 0.3333, 1.0, 0.4498], ["N", 0.1667, 0.1667, 0.4498], ["N", 0.3333, 0.5, 0.4498], ["N", 0.5, 0.8333, 0.4498], ["N", 0.5, 0.3333, 0.4498], ["N", 0.6667, 0.6667, 0.4498], ["N", 0.8333, 1.0, 0.4498], ["N", 0.6667, 0.1667, 0.4498], ["N", 0.8333, 0.5, 0.4498], ["N", 0.0, 0.8333, 0.4498], ["N", 1.0, 0.3333, 0.4498], ["Ga", 0.1667, 0.6667, 0.4102], ["Ga", 0.3333, 1.0, 0.4102], ["Ga", 0.1667, 0.1667, 0.4102], ["Ga", 0.3333, 0.5, 0.4102], ["Ga", 0.5, 0.8333, 0.4102], ["Ga", 0.5, 0.3333, 0.4102], ["Ga", 0.6667, 0.6667, 0.4102], ["Ga", 0.8333, 1.0, 0.4102], ["Ga", 0.6667, 0.1667, 0.4102], ["Ga", 0.8333, 0.5, 0.4102], ["Ga", 0.0, 0.8333, 0.4102], ["Ga", 1.0, 0.3333, 0.4102], ["N", 0.0, 0.5, 0.3972], ["N", 0.1667, 0.8333, 0.3972], ["N", 0.0, 0.0, 0.3972], ["N", 0.1667, 0.3333, 0.3972], ["N", 0.3333, 0.6667, 0.3972], ["N", 0.3333, 0.1667, 0.3972], ["N", 0.5, 0.5, 0.3972], ["N", 0.6667, 0.8333, 0.3972], ["N", 0.5, 0.0, 0.3972], ["N", 0.6667, 0.3333, 0.3972], ["N", 0.8333, 0.6667, 0.3972], ["N", 0.8333, 0.1667, 0.3972], ["Ga", 0.0, 0.5, 0.3576], ["Ga", 0.1667, 0.8333, 0.3576], ["Ga", 0.0, 0.0, 0.3576], ["Ga", 0.1667, 0.3333, 0.3576], ["Ga", 0.3333, 0.6667, 0.3576], ["Ga", 0.3333, 0.1667, 0.3576], ["Ga", 0.5, 0.5, 0.3576], ["Ga", 0.6667, 0.8333, 0.3576], ["Ga", 0.5, 0.0, 0.3576], ["Ga", 0.6667, 0.3333, 0.3576], ["Ga", 0.8333, 0.6667, 0.3576], ["Ga", 0.8333, 0.1667, 0.3576], ["N", 0.1667, 0.6667, 0.3447], ["N", 0.3333, 1.0, 0.3447], ["N", 0.1667, 0.1667, 0.3447], ["N", 0.3333, 0.5, 0.3447], ["N", 0.5, 0.8333, 0.3447], ["N", 0.5, 0.3333, 0.3447], ["N", 0.6667, 0.6667, 0.3447], ["N", 0.8333, 1.0, 0.3447], ["N", 0.6667, 0.1667, 0.3447], ["N", 0.8333, 0.5, 0.3447], ["N", 0.0, 0.8333, 0.3447], ["N", 1.0, 0.3333, 0.3447], ["H", 0.3333, 1.0, 0.324], ["H", 0.1667, 0.1667, 0.324], ["H", 0.3333, 0.5, 0.324], ["H", 0.5, 0.8333, 0.324], ["H", 0.6667, 0.6667, 0.324], ["H", 0.6667, 0.1667, 0.324], ["H", 0.8333, 0.5, 0.324], ["H", 0.0, 0.8333, 0.324], ["H", 1.0, 0.3333, 0.324], ["Ga", 0.9981, 0.4989, 0.0014], ["Ga", 0.1678, 0.8304, 0.0022], ["Ga", 0.9999, 0.9989, 0.0012], ["Ga", 0.1676, 0.3357, 0.0015], ["Ga", 0.3353, 0.6633, 0.9994], ["Ga", 0.3334, 0.1615, 0.9996], ["Ga", 0.5069, 0.5006, 0.9984], ["Ga", 0.6717, 0.8353, 0.9998], ["Ga", 0.4982, 0.9991, 0.9995], ["Ga", 0.6689, 0.3373, 0.999], ["Ga", 0.834, 0.6655, 0.0009], ["Ga", 0.8347, 0.1649, 0.0017], ["N", 0.1699, 0.6636, 0.0131], ["N", 0.3344, 0.9987, 0.0144], ["N", 0.1687, 0.1674, 0.012], ["N", 0.3397, 0.4996, 0.0126], ["N", 0.5013, 0.8327, 0.0112], ["N", 0.4979, 0.3301, 0.0121], ["N", 0.6671, 0.6683, 0.0131], ["N", 0.8342, 0.9989, 0.0148], ["N", 0.666, 0.1672, 0.0114], ["N", 0.8334, 0.4992, 0.0142], ["N", 0.0011, 0.8324, 0.013], ["N", 0.9995, 0.3329, 0.0137], ["Ga", 0.1675, 0.6661, 0.0528], ["Ga", 0.334, 0.0004, 0.0531], ["Ga", 0.1674, 0.1668, 0.0524], ["Ga", 0.3354, 0.5005, 0.0524], ["Ga", 0.5004, 0.8333, 0.0519], ["Ga", 0.4998, 0.3332, 0.0519], ["Ga", 0.6663, 0.6669, 0.0524], ["Ga", 0.8331, 0.9994, 0.0534], ["Ga", 0.6662, 0.1672, 0.052], ["Ga", 0.833, 0.4996, 0.053], ["Ga", 0.9997, 0.8329, 0.0528], ["Ga", 0.9998, 0.3334, 0.0531], ["N", 0.0, 0.5, 0.0655], ["N", 0.1667, 0.8333, 0.0655], ["N", 0.0, 0.0, 0.0655], ["N", 0.1667, 0.3333, 0.0655], ["N", 0.3333, 0.6667, 0.0655], ["N", 0.3333, 0.1667, 0.0655], ["N", 0.5, 0.5, 0.0655], ["N", 0.6667, 0.8333, 0.0655], ["N", 0.5, 0.0, 0.0655], ["N", 0.6667, 0.3333, 0.0655], ["N", 0.8333, 0.6667, 0.0655], ["N", 0.8333, 0.1667, 0.0655], ["Ga", 0.0, 0.5, 0.1051], ["Ga", 0.1667, 0.8333, 0.1051], ["Ga", 0.0, 0.0, 0.1051], ["Ga", 0.1667, 0.3333, 0.1051], ["Ga", 0.3333, 0.6667, 0.1051], ["Ga", 0.3333, 0.1667, 0.1051], ["Ga", 0.5, 0.5, 0.1051], ["Ga", 0.6667, 0.8333, 0.1051], ["Ga", 0.5, 0.0, 0.1051], ["Ga", 0.6667, 0.3333, 0.1051], ["Ga", 0.8333, 0.6667, 0.1051], ["Ga", 0.8333, 0.1667, 0.1051], ["N", 0.1667, 0.6667, 0.1181], ["N", 0.3333, 1.0, 0.1181], ["N", 0.1667, 0.1667, 0.1181], ["N", 0.3333, 0.5, 0.1181], ["N", 0.5, 0.8333, 0.1181], ["N", 0.5, 0.3333, 0.1181], ["N", 0.6667, 0.6667, 0.1181], ["N", 0.8333, 1.0, 0.1181], ["N", 0.6667, 0.1667, 0.1181], ["N", 0.8333, 0.5, 0.1181], ["N", 0.0, 0.8333, 0.1181], ["N", 1.0, 0.3333, 0.1181], ["Ga", 0.1667, 0.6667, 0.1577], ["Ga", 0.3333, 1.0, 0.1577], ["Ga", 0.1667, 0.1667, 0.1577], ["Ga", 0.3333, 0.5, 0.1577], ["Ga", 0.5, 0.8333, 0.1577], ["Ga", 0.5, 0.3333, 0.1577], ["Ga", 0.6667, 0.6667, 0.1577], ["Ga", 0.8333, 1.0, 0.1577], ["Ga", 0.6667, 0.1667, 0.1577], ["Ga", 0.8333, 0.5, 0.1577], ["Ga", 0.0, 0.8333, 0.1577], ["Ga", 1.0, 0.3333, 0.1577], ["N", 0.0, 0.5, 0.1707], ["N", 0.1667, 0.8333, 0.1707], ["N", 0.0, 0.0, 0.1707], ["N", 0.1667, 0.3333, 0.1707], ["N", 0.3333, 0.6667, 0.1707], ["N", 0.3333, 0.1667, 0.1707], ["N", 0.5, 0.5, 0.1707], ["N", 0.6667, 0.8333, 0.1707], ["N", 0.5, 0.0, 0.1707], ["N", 0.6667, 0.3333, 0.1707], ["N", 0.8333, 0.6667, 0.1707], ["N", 0.8333, 0.1667, 0.1707], ["Ga", 0.0, 0.5, 0.2103], ["Ga", 0.1667, 0.8333, 0.2103], ["Ga", 0.0, 0.0, 0.2103], ["Ga", 0.1667, 0.3333, 0.2103], ["Ga", 0.3333, 0.6667, 0.2103], ["Ga", 0.3333, 0.1667, 0.2103], ["Ga", 0.5, 0.5, 0.2103], ["Ga", 0.6667, 0.8333, 0.2103], ["Ga", 0.5, 0.0, 0.2103], ["Ga", 0.6667, 0.3333, 0.2103], ["Ga", 0.8333, 0.6667, 0.2103], ["Ga", 0.8333, 0.1667, 0.2103], ["N", 0.1667, 0.6667, 0.2232], ["N", 0.3333, 1.0, 0.2232], ["N", 0.1667, 0.1667, 0.2232], ["N", 0.3333, 0.5, 0.2232], ["N", 0.5, 0.8333, 0.2232], ["N", 0.5, 0.3333, 0.2232], ["N", 0.6667, 0.6667, 0.2232], ["N", 0.8333, 1.0, 0.2232], ["N", 0.6667, 0.1667, 0.2232], ["N", 0.8333, 0.5, 0.2232], ["N", 0.0, 0.8333, 0.2232], ["N", 1.0, 0.3333, 0.2232], ["H", 0.3333, 1.0, 0.2439], ["H", 0.1667, 0.1667, 0.2439], ["H", 0.3333, 0.5, 0.2439], ["H", 0.5, 0.8333, 0.2439], ["H", 0.6667, 0.6667, 0.2439], ["H", 0.6667, 0.1667, 0.2439], ["H", 0.8333, 0.5, 0.2439], ["H", 0.0, 0.8333, 0.2439], ["H", 1.0, 0.3333, 0.2439], ["P", 0.7468, 0.5405, 0.7506], ["O", 0.899, 0.5626, 0.7508], ["Si", 0.0182, 0.8971, 0.8786], ["N", 0.3213, 0.6052, 0.8607], ["O", 0.3164, 0.0911, 0.7127], ["O", 0.2881, 0.1225, 0.6041], ["Si", 0.1212, 0.2844, 0.6331], ["Si", 0.4859, 0.3594, 0.8354], ["O", 0.1205, 0.5778, 0.7361], ["O", 0.9999, 0.5298, 0.9651], ["O", 0.0255, 0.0394, 0.889], ["O", 0.4148, 0.4513, 0.6023], ["O", 0.3825, 0.9109, 0.7287], ["O", 0.0983, 0.2309, 0.9195], ["O", 0.1835, 0.9369, 0.8786], ["P", 0.0436, 0.2381, 0.7226], ["O", 0.6665, 0.3814, 0.7617], ["O", 0.9207, 0.1016, 0.7193], ["Si", 0.3756, 0.5433, 0.6225], ["O", 0.4232, 0.4441, 0.8507], ["O", 0.9097, 0.1882, 0.883], ["P", 0.9661, 0.3292, 0.6753], ["O", 0.2509, 0.4328, 0.642], ["O", 0.6788, 0.8214, 0.6047], ["O", 0.5278, 0.6245, 0.7941], ["O", 0.9641, 0.6764, 0.8348], ["O", 0.8269, 0.279, 0.6858], ["P", 0.2348, 0.8531, 0.6325], ["O", 0.9234, 0.7098, 0.6019], ["P", 0.6853, 0.515, 0.9509], ["O", 0.2896, 0.788, 0.8875], ["P", 0.3131, 0.94, 0.8911], ["O", 0.0404, 0.3263, 0.7468], ["N", 0.0227, 0.4965, 0.6096], ["O", 0.658, 0.2919, 0.6041], ["P", 0.0518, 0.6697, 0.7383], ["O", 0.2583, 0.781, 0.8361], ["O", 0.8325, 0.5171, 0.8758], ["P", 0.6532, 0.1561, 0.6135], ["O", 0.4042, 0.2646, 0.7523], ["O", 0.6782, 0.3796, 0.9627], ["O", 0.6914, 0.5613, 0.7257], ["P", 0.2452, 0.6913, 0.8589], ["O", 0.8774, 0.3397, 0.9281], ["O", 0.0782, 0.589, 0.8663], ["N", 0.3745, 0.9301, 0.6478], ["O", 0.4597, 0.0617, 0.8318], ["O", 0.0421, 0.4827, 0.6632], ["N", 0.8764, 0.5602, 0.6455], ["O", 0.145, 0.9315, 0.638], ["O", 0.5459, 0.2897, 0.8564], ["O", 0.6791, 0.5747, 0.6145], ["O", 0.1556, 0.1581, 0.6417], ["P", 0.8482, 0.6068, 0.9031], ["O", 0.9743, 0.0021, 0.9641], ["O", 0.2941, 0.5076, 0.7523], ["O", 0.8534, 0.0208, 0.923], ["O", 0.1918, 0.8473, 0.9652], ["Si", 0.2567, 0.1497, 0.737], ["O", 0.5112, 0.6411, 0.6419], ["O", 0.6071, 0.4633, 0.8146], ["P", 0.965, 0.1265, 0.9012], ["O", 0.0805, 0.3404, 0.6967], ["Si", 0.1345, 0.9043, 0.7788], ["Si", 0.6585, 0.7093, 0.6269], ["O", 0.7461, 0.6202, 0.7766], ["O", 0.9964, 0.8476, 0.7977], ["O", 0.5481, 0.5099, 0.9612], ["P", 0.8323, 0.6454, 0.6276], ["O", 0.9885, 0.9028, 0.8458], ["O", 0.3724, 0.2211, 0.8172], ["N", 0.4543, 0.0613, 0.8831], ["O", 0.1851, 0.2322, 0.7245], ["N", 0.7078, 0.5256, 0.9193], ["N", 0.9069, 0.7602, 0.8949], ["O", 0.5537, 0.1775, 0.7322], ["O", 0.1612, 0.3748, 0.9652], ["O", 0.1237, 0.7718, 0.7631], ["O", 0.3392, 0.6323, 0.9614], ["O", 0.8823, 0.419, 0.8331], ["O", 0.1402, 0.5204, 0.9277], ["P", 0.0123, 0.552, 0.6374], ["O", 0.3173, 0.1117, 0.9623], ["P", 0.5301, 0.2411, 0.7585], ["O", 0.6285, 0.1404, 0.6445], ["O", 0.1572, 0.0269, 0.7578], ["P", 0.2819, 0.4532, 0.8517], ["P", 0.155, 0.4854, 0.7588], ["O", 0.7092, 0.8754, 0.9624], ["P", 0.8451, 0.0085, 0.9544], ["N", 0.7608, 0.726, 0.8223], ["P", 0.3184, 0.9785, 0.9536], ["P", 0.4656, 0.0905, 0.657], ["P", 0.9349, 0.5368, 0.8512], ["P", 0.2413, 0.4983, 0.9463], ["O", 0.0957, 0.2705, 0.6014], ["O", 0.7876, 0.1573, 0.6053], ["O", 0.1008, 0.5012, 0.7848], ["O", 0.8071, 0.7571, 0.6436], ["P", 0.2524, 0.3182, 0.9067], ["O", 0.0221, 0.9931, 0.6036], ["O", 0.4569, 0.9876, 0.9621], ["O", 0.216, 0.3624, 0.8798], ["O", 0.9829, 0.2449, 0.6513], ["O", 0.1444, 0.7071, 0.645], ["O", 0.189, 0.3764, 0.8293], ["O", 0.8111, 0.6459, 0.9644], ["P", 0.9179, 0.7831, 0.8251], ["P", 0.5516, 0.1483, 0.859], ["O", 0.5085, 0.0729, 0.6882], ["O", 0.3358, 0.2505, 0.9061], ["P", 0.4035, 0.1039, 0.8075], ["O", 0.34, 0.6445, 0.6051], ["N", 0.507, 0.1479, 0.7833], ["P", 0.6481, 0.6142, 0.8024], ["O", 0.2934, 0.9519, 0.9227], ["O", 0.2623, 0.9751, 0.8004], ["O", 0.8458, 0.1389, 0.9651], ["O", 0.0468, 0.7366, 0.7134], ["O", 0.322, 0.4576, 0.9256], ["P", 0.4318, 0.0451, 0.7158], ["O", 0.526, 0.0285, 0.6011], ["P", 0.1537, 0.0545, 0.6208], ["O", 0.6901, 0.1666, 0.8572], ["O", 0.2354, 0.8407, 0.6018], ["O", 0.9758, 0.6014, 0.919], ["P", 0.9797, 0.4813, 0.9355]]}, "structure_after_r2scan": {"lattice_angstrom": [[9.567, 5.524, 0.0], [-9.567, 5.524, 0.0], [0.0, 0.0, 49.405]], "sites_fractional": [["Ga", 0.0009, 0.4997, 0.5725], ["Ga", 0.1685, 0.8316, 0.5666], ["Ga", 0.0018, 0.0012, 0.5665], ["Ga", 0.1626, 0.3322, 0.5675], ["Ga", 0.33, 0.6628, 0.5689], ["Ga", 0.3293, 0.1634, 0.5671], ["Ga", 0.4904, 0.4949, 0.5689], ["Ga", 0.6652, 0.8311, 0.5683], ["Ga", 0.4992, 0.9986, 0.5646], ["Ga", 0.6656, 0.3312, 0.567], ["Ga", 0.8378, 0.6693, 0.5675], ["Ga", 0.8332, 0.1682, 0.5681], ["N", 0.164, 0.6632, 0.5555], ["N", 0.3326, 0.0, 0.5539], ["N", 0.1667, 0.1676, 0.5541], ["N", 0.3276, 0.4977, 0.5539], ["N", 0.4984, 0.8298, 0.5551], ["N", 0.4975, 0.3311, 0.5559], ["N", 0.6648, 0.662, 0.556], ["N", 0.8331, 0.0, 0.5559], ["N", 0.6678, 0.1668, 0.5532], ["N", 0.8341, 0.4995, 0.5564], ["N", 0.0035, 0.8356, 0.5541], ["N", 0.996, 0.3349, 0.5553], ["Ga", 0.1659, 0.6648, 0.5161], ["Ga", 0.3329, 0.0001, 0.5148], ["Ga", 0.1669, 0.1675, 0.515], ["Ga", 0.3322, 0.4997, 0.5153], ["Ga", 0.4993, 0.8317, 0.5155], ["Ga", 0.4997, 0.3334, 0.5158], ["Ga", 0.6661, 0.6656, 0.516], ["Ga", 0.8331, 0.0005, 0.5158], ["Ga", 0.6676, 0.1672, 0.5146], ["Ga", 0.8348, 0.4999, 0.5163], ["Ga", 0.0008, 0.8337, 0.515], ["Ga", 0.9993, 0.3344, 0.5161], ["N", 0.0, 0.5, 0.5024], ["N", 0.1667, 0.8333, 0.5024], ["N", 0.0, 0.0, 0.5024], ["N", 0.1667, 0.3333, 0.5024], ["N", 0.3333, 0.6667, 0.5024], ["N", 0.3333, 0.1667, 0.5024], ["N", 0.5, 0.5, 0.5024], ["N", 0.6667, 0.8333, 0.5024], ["N", 0.5, 0.0, 0.5024], ["N", 0.6667, 0.3333, 0.5024], ["N", 0.8333, 0.6667, 0.5024], ["N", 0.8333, 0.1667, 0.5024], ["Ga", 0.0, 0.5, 0.4628], ["Ga", 0.1667, 0.8333, 0.4628], ["Ga", 0.0, 0.0, 0.4628], ["Ga", 0.1667, 0.3333, 0.4628], ["Ga", 0.3333, 0.6667, 0.4628], ["Ga", 0.3333, 0.1667, 0.4628], ["Ga", 0.5, 0.5, 0.4628], ["Ga", 0.6667, 0.8333, 0.4628], ["Ga", 0.5, 0.0, 0.4628], ["Ga", 0.6667, 0.3333, 0.4628], ["Ga", 0.8333, 0.6667, 0.4628], ["Ga", 0.8333, 0.1667, 0.4628], ["N", 0.1667, 0.6667, 0.4498], ["N", 0.3333, 1.0, 0.4498], ["N", 0.1667, 0.1667, 0.4498], ["N", 0.3333, 0.5, 0.4498], ["N", 0.5, 0.8333, 0.4498], ["N", 0.5, 0.3333, 0.4498], ["N", 0.6667, 0.6667, 0.4498], ["N", 0.8333, 1.0, 0.4498], ["N", 0.6667, 0.1667, 0.4498], ["N", 0.8333, 0.5, 0.4498], ["N", 0.0, 0.8333, 0.4498], ["N", 1.0, 0.3333, 0.4498], ["Ga", 0.1667, 0.6667, 0.4102], ["Ga", 0.3333, 1.0, 0.4102], ["Ga", 0.1667, 0.1667, 0.4102], ["Ga", 0.3333, 0.5, 0.4102], ["Ga", 0.5, 0.8333, 0.4102], ["Ga", 0.5, 0.3333, 0.4102], ["Ga", 0.6667, 0.6667, 0.4102], ["Ga", 0.8333, 1.0, 0.4102], ["Ga", 0.6667, 0.1667, 0.4102], ["Ga", 0.8333, 0.5, 0.4102], ["Ga", 0.0, 0.8333, 0.4102], ["Ga", 1.0, 0.3333, 0.4102], ["N", 0.0, 0.5, 0.3972], ["N", 0.1667, 0.8333, 0.3972], ["N", 0.0, 0.0, 0.3972], ["N", 0.1667, 0.3333, 0.3972], ["N", 0.3333, 0.6667, 0.3972], ["N", 0.3333, 0.1667, 0.3972], ["N", 0.5, 0.5, 0.3972], ["N", 0.6667, 0.8333, 0.3972], ["N", 0.5, 0.0, 0.3972], ["N", 0.6667, 0.3333, 0.3972], ["N", 0.8333, 0.6667, 0.3972], ["N", 0.8333, 0.1667, 0.3972], ["Ga", 0.0, 0.5, 0.3576], ["Ga", 0.1667, 0.8333, 0.3576], ["Ga", 0.0, 0.0, 0.3576], ["Ga", 0.1667, 0.3333, 0.3576], ["Ga", 0.3333, 0.6667, 0.3576], ["Ga", 0.3333, 0.1667, 0.3576], ["Ga", 0.5, 0.5, 0.3576], ["Ga", 0.6667, 0.8333, 0.3576], ["Ga", 0.5, 0.0, 0.3576], ["Ga", 0.6667, 0.3333, 0.3576], ["Ga", 0.8333, 0.6667, 0.3576], ["Ga", 0.8333, 0.1667, 0.3576], ["N", 0.1667, 0.6667, 0.3447], ["N", 0.3333, 1.0, 0.3447], ["N", 0.1667, 0.1667, 0.3447], ["N", 0.3333, 0.5, 0.3447], ["N", 0.5, 0.8333, 0.3447], ["N", 0.5, 0.3333, 0.3447], ["N", 0.6667, 0.6667, 0.3447], ["N", 0.8333, 1.0, 0.3447], ["N", 0.6667, 0.1667, 0.3447], ["N", 0.8333, 0.5, 0.3447], ["N", 0.0, 0.8333, 0.3447], ["N", 1.0, 0.3333, 0.3447], ["H", 0.3333, 1.0, 0.324], ["H", 0.1667, 0.1667, 0.324], ["H", 0.3333, 0.5, 0.324], ["H", 0.5, 0.8333, 0.324], ["H", 0.6667, 0.6667, 0.324], ["H", 0.6667, 0.1667, 0.324], ["H", 0.8333, 0.5, 0.324], ["H", 0.0, 0.8333, 0.324], ["H", 1.0, 0.3333, 0.324], ["Ga", 0.9976, 0.4997, 0.0012], ["Ga", 0.1674, 0.8313, 0.0019], ["Ga", 0.9994, 0.0005, 0.0009], ["Ga", 0.1676, 0.3379, 0.0013], ["Ga", 0.3357, 0.6651, 0.9996], ["Ga", 0.333, 0.1626, 0.9997], ["Ga", 0.5066, 0.5017, 0.9983], ["Ga", 0.6715, 0.8366, 0.9997], ["Ga", 0.4974, 0.0002, 0.9993], ["Ga", 0.6685, 0.3387, 0.9988], ["Ga", 0.8335, 0.6662, 0.0007], ["Ga", 0.8343, 0.1663, 0.0019], ["N", 0.1696, 0.6647, 0.013], ["N", 0.3338, 0.9995, 0.0144], ["N", 0.1683, 0.1691, 0.0119], ["N", 0.34, 0.5013, 0.0127], ["N", 0.5015, 0.8345, 0.0113], ["N", 0.4978, 0.3312, 0.0122], ["N", 0.667, 0.6696, 0.0131], ["N", 0.8342, 0.0, 0.0149], ["N", 0.6653, 0.1685, 0.0114], ["N", 0.8332, 0.5004, 0.0142], ["N", 0.0008, 0.8338, 0.0128], ["N", 0.9995, 0.3343, 0.0137], ["Ga", 0.1674, 0.6663, 0.0526], ["Ga", 0.3339, 0.0004, 0.0531], ["Ga", 0.1673, 0.167, 0.0522], ["Ga", 0.3354, 0.5007, 0.0523], ["Ga", 0.5005, 0.8337, 0.0518], ["Ga", 0.4997, 0.3333, 0.0519], ["Ga", 0.6663, 0.6671, 0.0523], ["Ga", 0.8331, 0.9994, 0.0534], ["Ga", 0.6659, 0.1673, 0.0519], ["Ga", 0.8329, 0.4998, 0.0529], ["Ga", 0.9996, 0.8331, 0.0526], ["Ga", 0.9998, 0.3337, 0.053], ["N", 0.0, 0.5, 0.0655], ["N", 0.1667, 0.8333, 0.0655], ["N", 0.0, 0.0, 0.0655], ["N", 0.1667, 0.3333, 0.0655], ["N", 0.3333, 0.6667, 0.0655], ["N", 0.3333, 0.1667, 0.0655], ["N", 0.5, 0.5, 0.0655], ["N", 0.6667, 0.8333, 0.0655], ["N", 0.5, 0.0, 0.0655], ["N", 0.6667, 0.3333, 0.0655], ["N", 0.8333, 0.6667, 0.0655], ["N", 0.8333, 0.1667, 0.0655], ["Ga", 0.0, 0.5, 0.1051], ["Ga", 0.1667, 0.8333, 0.1051], ["Ga", 0.0, 0.0, 0.1051], ["Ga", 0.1667, 0.3333, 0.1051], ["Ga", 0.3333, 0.6667, 0.1051], ["Ga", 0.3333, 0.1667, 0.1051], ["Ga", 0.5, 0.5, 0.1051], ["Ga", 0.6667, 0.8333, 0.1051], ["Ga", 0.5, 0.0, 0.1051], ["Ga", 0.6667, 0.3333, 0.1051], ["Ga", 0.8333, 0.6667, 0.1051], ["Ga", 0.8333, 0.1667, 0.1051], ["N", 0.1667, 0.6667, 0.1181], ["N", 0.3333, 1.0, 0.1181], ["N", 0.1667, 0.1667, 0.1181], ["N", 0.3333, 0.5, 0.1181], ["N", 0.5, 0.8333, 0.1181], ["N", 0.5, 0.3333, 0.1181], ["N", 0.6667, 0.6667, 0.1181], ["N", 0.8333, 1.0, 0.1181], ["N", 0.6667, 0.1667, 0.1181], ["N", 0.8333, 0.5, 0.1181], ["N", 0.0, 0.8333, 0.1181], ["N", 1.0, 0.3333, 0.1181], ["Ga", 0.1667, 0.6667, 0.1577], ["Ga", 0.3333, 1.0, 0.1577], ["Ga", 0.1667, 0.1667, 0.1577], ["Ga", 0.3333, 0.5, 0.1577], ["Ga", 0.5, 0.8333, 0.1577], ["Ga", 0.5, 0.3333, 0.1577], ["Ga", 0.6667, 0.6667, 0.1577], ["Ga", 0.8333, 1.0, 0.1577], ["Ga", 0.6667, 0.1667, 0.1577], ["Ga", 0.8333, 0.5, 0.1577], ["Ga", 0.0, 0.8333, 0.1577], ["Ga", 1.0, 0.3333, 0.1577], ["N", 0.0, 0.5, 0.1707], ["N", 0.1667, 0.8333, 0.1707], ["N", 0.0, 0.0, 0.1707], ["N", 0.1667, 0.3333, 0.1707], ["N", 0.3333, 0.6667, 0.1707], ["N", 0.3333, 0.1667, 0.1707], ["N", 0.5, 0.5, 0.1707], ["N", 0.6667, 0.8333, 0.1707], ["N", 0.5, 0.0, 0.1707], ["N", 0.6667, 0.3333, 0.1707], ["N", 0.8333, 0.6667, 0.1707], ["N", 0.8333, 0.1667, 0.1707], ["Ga", 0.0, 0.5, 0.2103], ["Ga", 0.1667, 0.8333, 0.2103], ["Ga", 0.0, 0.0, 0.2103], ["Ga", 0.1667, 0.3333, 0.2103], ["Ga", 0.3333, 0.6667, 0.2103], ["Ga", 0.3333, 0.1667, 0.2103], ["Ga", 0.5, 0.5, 0.2103], ["Ga", 0.6667, 0.8333, 0.2103], ["Ga", 0.5, 0.0, 0.2103], ["Ga", 0.6667, 0.3333, 0.2103], ["Ga", 0.8333, 0.6667, 0.2103], ["Ga", 0.8333, 0.1667, 0.2103], ["N", 0.1667, 0.6667, 0.2232], ["N", 0.3333, 1.0, 0.2232], ["N", 0.1667, 0.1667, 0.2232], ["N", 0.3333, 0.5, 0.2232], ["N", 0.5, 0.8333, 0.2232], ["N", 0.5, 0.3333, 0.2232], ["N", 0.6667, 0.6667, 0.2232], ["N", 0.8333, 1.0, 0.2232], ["N", 0.6667, 0.1667, 0.2232], ["N", 0.8333, 0.5, 0.2232], ["N", 0.0, 0.8333, 0.2232], ["N", 1.0, 0.3333, 0.2232], ["H", 0.3333, 1.0, 0.2439], ["H", 0.1667, 0.1667, 0.2439], ["H", 0.3333, 0.5, 0.2439], ["H", 0.5, 0.8333, 0.2439], ["H", 0.6667, 0.6667, 0.2439], ["H", 0.6667, 0.1667, 0.2439], ["H", 0.8333, 0.5, 0.2439], ["H", 0.0, 0.8333, 0.2439], ["H", 1.0, 0.3333, 0.2439], ["P", 0.7392, 0.5582, 0.7518], ["O", 0.8973, 0.6021, 0.7565], ["Si", 0.0172, 0.9029, 0.8793], ["N", 0.3243, 0.6126, 0.8626], ["O", 0.3152, 0.1095, 0.714], ["O", 0.2897, 0.125, 0.6045], ["Si", 0.122, 0.2882, 0.6334], ["Si", 0.4901, 0.3702, 0.8366], ["O", 0.0996, 0.5917, 0.7369], ["O", 0.9933, 0.5289, 0.9651], ["O", 0.0357, 0.0439, 0.8929], ["O", 0.4151, 0.4575, 0.6029], ["O", 0.3871, 0.9302, 0.7277], ["O", 0.0945, 0.2421, 0.9199], ["O", 0.1811, 0.9377, 0.8781], ["P", 0.0437, 0.2534, 0.7248], ["O", 0.6698, 0.3985, 0.763], ["O", 0.9218, 0.1152, 0.724], ["Si", 0.3728, 0.5469, 0.6229], ["O", 0.4265, 0.4528, 0.8524], ["O", 0.9126, 0.1816, 0.8809], ["P", 0.9616, 0.3286, 0.6755], ["O", 0.2491, 0.4367, 0.6428], ["O", 0.6726, 0.8213, 0.6049], ["O", 0.5112, 0.6306, 0.8026], ["O", 0.9734, 0.7005, 0.8376], ["O", 0.8203, 0.2736, 0.6852], ["P", 0.2276, 0.8521, 0.6327], ["O", 0.9162, 0.711, 0.6026], ["P", 0.6829, 0.5165, 0.9507], ["O", 0.2853, 0.7895, 0.8885], ["P", 0.311, 0.943, 0.8909], ["O", 0.0459, 0.3511, 0.7478], ["N", 0.0119, 0.4954, 0.6101], ["O", 0.6549, 0.2915, 0.6043], ["P", 0.0447, 0.6955, 0.741], ["O", 0.2679, 0.7914, 0.8371], ["O", 0.8342, 0.5244, 0.8757], ["P", 0.6508, 0.1559, 0.6128], ["O", 0.4096, 0.2862, 0.7531], ["O", 0.676, 0.3816, 0.9627], ["O", 0.6936, 0.5682, 0.725], ["P", 0.2461, 0.6973, 0.8596], ["O", 0.8811, 0.3442, 0.9271], ["O", 0.0784, 0.5916, 0.8652], ["N", 0.3684, 0.9247, 0.6492], ["O", 0.4777, 0.0815, 0.8316], ["O", 0.0344, 0.4825, 0.6635], ["N", 0.87, 0.5619, 0.6462], ["O", 0.1468, 0.9368, 0.639], ["O", 0.5446, 0.299, 0.8584], ["O", 0.6721, 0.575, 0.6162], ["O", 0.1572, 0.162, 0.642], ["P", 0.8469, 0.6117, 0.903], ["O", 0.9729, 0.006, 0.9639], ["O", 0.2979, 0.5469, 0.7494], ["O", 0.8504, 0.0275, 0.9231], ["O", 0.1909, 0.8487, 0.9649], ["Si", 0.2595, 0.1699, 0.7388], ["O", 0.5063, 0.6461, 0.6428], ["O", 0.6106, 0.4746, 0.8158], ["P", 0.9663, 0.1293, 0.9013], ["O", 0.0745, 0.3463, 0.6977], ["Si", 0.1413, 0.9244, 0.781], ["Si", 0.6534, 0.7125, 0.6277], ["O", 0.7086, 0.632, 0.7754], ["O", 0.9999, 0.8642, 0.7991], ["O", 0.5457, 0.5112, 0.9613], ["P", 0.8257, 0.6482, 0.6282], ["O", 0.9841, 0.9195, 0.8472], ["O", 0.3785, 0.2335, 0.8181], ["N", 0.4526, 0.0624, 0.8828], ["O", 0.1875, 0.2529, 0.727], ["N", 0.7058, 0.5279, 0.9192], ["N", 0.9033, 0.7656, 0.8954], ["O", 0.5559, 0.1978, 0.7319], ["O", 0.161, 0.3842, 0.9654], ["O", 0.1347, 0.7948, 0.7649], ["O", 0.3412, 0.6396, 0.9616], ["O", 0.8772, 0.44, 0.8309], ["O", 0.1416, 0.5317, 0.9281], ["P", 0.0048, 0.5529, 0.638], ["O", 0.3155, 0.113, 0.9627], ["P", 0.5333, 0.2588, 0.759], ["O", 0.6247, 0.139, 0.6445], ["O", 0.1663, 0.0497, 0.7606], ["P", 0.2867, 0.462, 0.8525], ["P", 0.156, 0.5126, 0.7576], ["O", 0.7083, 0.8791, 0.9625], ["P", 0.8434, 0.0125, 0.9543], ["N", 0.7622, 0.7361, 0.8231], ["P", 0.3169, 0.9808, 0.9534], ["P", 0.4674, 0.0839, 0.6563], ["P", 0.9357, 0.5512, 0.8505], ["P", 0.2415, 0.5068, 0.9464], ["O", 0.0969, 0.2754, 0.6018], ["O", 0.7858, 0.1576, 0.6056], ["O", 0.1194, 0.5302, 0.7855], ["O", 0.8032, 0.761, 0.6443], ["P", 0.2495, 0.3238, 0.9073], ["O", 0.0231, 0.996, 0.604], ["O", 0.455, 0.9894, 0.962], ["O", 0.2161, 0.3655, 0.8798], ["O", 0.9841, 0.2459, 0.6521], ["O", 0.1384, 0.7074, 0.6457], ["O", 0.1963, 0.3906, 0.8295], ["O", 0.8082, 0.6476, 0.9644], ["P", 0.9194, 0.7993, 0.8261], ["P", 0.5558, 0.1608, 0.8602], ["O", 0.5067, 0.0977, 0.6878], ["O", 0.3316, 0.255, 0.9085], ["P", 0.4108, 0.1176, 0.8082], ["O", 0.3315, 0.644, 0.6055], ["N", 0.5055, 0.1581, 0.7827], ["P", 0.6388, 0.6242, 0.805], ["O", 0.2923, 0.959, 0.9225], ["O", 0.2668, 0.9874, 0.8031], ["O", 0.8439, 0.1422, 0.9654], ["O", 0.0367, 0.7657, 0.7168], ["O", 0.3207, 0.4658, 0.9255], ["P", 0.4317, 0.0661, 0.7161], ["O", 0.5225, 0.027, 0.6015], ["P", 0.1547, 0.0589, 0.6208], ["O", 0.6984, 0.1887, 0.8607], ["O", 0.2312, 0.8417, 0.6024], ["O", 0.9734, 0.6067, 0.9193], ["P", 0.979, 0.4861, 0.9352]]}, "definitions": "The barrier for holes is the channel's valence edge less the insulator's, and that for electrons is the insulator's conduction edge less the channel's. By our own rule, the glass's valence edge passes over one filled level for every 20 anions, which in oxides usually puts it 0.2 to 0.7 eV under the highest, and with nitrogen can put it further. Its conduction edge passes over up to as many empty levels that are spread over fewer than ten atoms.", "notes_on_the_results": {"why_null": "Most of this design's stacks have no gap, so charge can cross their interfaces and pin the line-up. The mean barriers are left null, as are those of each stack with no gap."}, "run_times": ["r²SCAN and HSE06 on the channel's crystal (4 atoms): 11 s on 16 vCPUs (Intel Xeon).", "melt, quench and vibrations of the glass with PET-MAD, 6 runs (115 atoms): 2,274 to 3,278 s each on 4 vCPUs (AMD EPYC).", "r²SCAN relaxation of the glass in the DFT code, 4 runs (115 atoms): 435 to 1,840 s each on 16 vCPUs (Intel Xeon).", "levels of the glass in the DFT code, once with HSE06 and twice with dielectric-dependent PBE0, 4 runs (115 atoms): 357 to 500 s each on 16 vCPUs (Intel Xeon).", "r²SCAN relaxation of the glass in the DFT code, with no result, 2 runs: 2,215 to 2,988 s each on 16 vCPUs (Intel Xeon).", "melt and quench of the insulator on the channel with PET-MAD, 10 runs (295 atoms): 1,268 to 2,234 s each on 16 vCPUs (AMD EPYC).", "r²SCAN relaxation of the stack in the DFT code, 10 runs (385 atoms): 686 to 2,005 s each on 16 vCPUs (Intel Xeon)."]}